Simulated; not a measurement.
{"formula": "EuAg2SnS4", "space_group": "I222", "property": "Mössbauer parameters", "of": {"nucleus": "119Sn"}, "method": {"name": "r²SCAN", "program": "dft", "known_error": "In our tests its isomer shifts missed 27 measured ones by 0.12 mm/s on average, and its splittings were typically a quarter off, and too large for tin(II)."}, "notes": ["The parameters are for atoms at rest. Velocities are for the γ ray of 23.87 keV. The splitting has the sign of eQVzz, for the excited level's tabulated quadrupole moment Q of −132 mb (Stone, IAEA, INDC(NDS)-0833, 2021).", "The hyperfine field rests on the calculated magnetic order, leaves out its orbital and dipolar parts, and isn't given as a value. At Sb in Pd₂MnSb it was 15% too large (Phys. Rev. C 13, OSTI 7362589).", "The isomer shift is against CaSnO₃ or SnO₂, from the density at the nucleus by a straight line that is fitted to the measured shifts of 27 sites. How well it ranks similar crystals hasn't been tested.", "Spin–orbit coupling is left out, which can move the gradients at and beside Eu and Sn. In our tests it moved some heavy elements' by next to nothing, and Bi's in Bi₂Se₃ by over half.", "The gradients are those of the magnetic state, whose order, uneven filling of the orbitals or slight distortion can give a site a gradient or an asymmetry that the structure's symmetry forbids.", "The remaining notes are on the crystal's structure and ground state.", "r²SCAN can make the volume of a compound of divalent Eu 5% too small.", "r²SCAN puts europium's filled 4f states too high, so the real gap may be much wider than r²SCAN's.", "The ground state's two gaps alone don't show whether spin–orbit coupling has inverted the bands.", "With spin–orbit coupling a gap in r²SCAN is usually too narrow, unless the bands are inverted, so it needn't be nearer the real one than the gap without.", "r²SCAN can choose the wrong magnetic order, or give one to a crystal that really has none."], "caution": "The crystal's structure or ground state is in some doubt; see the notes after the results.", "values": {"sites": {"Sn": {"isomer_shift_mm_per_s": 1.39, "quadrupole_splitting_mm_per_s": -0.05, "Vzz_1e21_V_per_m2": 0.62, "asymmetry": 0.16, "Vzz_axis": "along c", "contact_hyperfine_field_T": null}}}, "structure": {"cell": {"a": 6.927, "b": 7.088, "c": 7.686}, "sites": [["Ag", "4i", 0, 0, 0.3063], ["Eu", "2b", 0.5, 0, 0], ["Sn", "2d", 0, 0.5, 0], ["S", "8k", 0.2018, 0.3049, 0.1801]], "relaxed_in": "r²SCAN", "starting_structure": "a calculated one from the Open Quantum Materials Database"}, "ground_state": {"method": "r²SCAN", "program": "dft", "energy_above_hull_meV_per_atom": 42, "magnetic_order": "antiferromagnetic", "kind_of_order_is_decided_in_this_method": false}, "notes_on_the_results": {"notes": ["At Sn the calculation gives a contact hyperfine field of size 4.8 T.", "By Löwdin's projections, Sn's valence shell holds 1.16 s and 1.99 p electrons, of which the p orbital along the axis of Vzz holds 0.66 electrons, and the two across it 0.66 each on average. These counts move charge from anions to cations, so they compare only between sites with like neighbours, and to about 0.03 electron. In our tests an imbalance of under 0.2 electron followed the gradient poorly. In a few test crystals an s electron was worth about +3.6 mm/s of shift, and a p electron −0.4.", "The remaining notes are on the crystal's structure and ground state.", "The magnetic order is undecided, since the lowest states are too close to rank with confidence."]}, "run_times": {"this_property": ["r²SCAN single point with electric field gradients (16 atoms, 96 k-points, spin-polarised): 30 s on 16 vCPUs (Intel Xeon).", "r²SCAN single point (16 atoms, 96 k-points, spin-polarised): 36 s on 16 vCPUs (Intel Xeon).", "Together these used 18 vCPU-minutes."]}}